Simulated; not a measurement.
{"series": "On amorphous AlOF, a reagent hands one Cl to one Al atom, and leaves with one of the surface's halogen atoms", "what_changes": "the reagent", "about": "These values are gathered from the members' own records, and the series may have further members that aren't given here. A pair of members is compared in the methods that have both. The methods disagree on it if two put it in opposite orders, each by more than any stated margin, and it's otherwise too close to tell if one is within that margin. Signs are counted likewise. A percentage is null where the mean size is within the margin. Agreement between methods doesn't show that they're right.", "quantities": [{"quantity": "the barrier from the lowest earlier minimum on the surface to the saddle, in eV", "methods_and_checks": ["A model of a step in thermal atomic layer etching. Materials and reagents are varied systematically, so this pair needn't be a known or workable etch. A star marks what is bound to the surface. Each gas is the one written molecule, though some would condense or form dimers, as those of Al and Ga do strongly. Plane-wave PAW DFT on slabs in the DFT code, with no zero-point terms. A learned potential proposed the structures, r²SCAN+rVV10 converged them, and any other method is a single point on those. This sort missed our check against the temperatures at which chlorosilanes begin to exchange Cl for F on fluoride powders, which tests only an order. Over 14 cases, the path's highest point over the free reagent in r²SCAN+rVV10 put 16 of 22 like pairs (73%) in the measured order, where the mark was 75% and chance gives 50%. No other reagent or sort of surface was tested. Si(CH₃)₄, which doesn't react, lay above SiCl₄ on 5 of the 5 fluorides that have both values, where the mark was 5 of 6. No single step's measured barrier was found. RPBE has no dispersion term, so can put a state that dispersion binds, as it does a large adsorbed molecule, far too high. The methods' agreement is therefore also counted without it. A search with twice the effort and another seed led DFT to a highest saddle or a product over 0.1 eV lower in 8 of 28 repeated cases (by up to 1.19 eV), and to another sort of outcome in 3. On bare oxides alone, it found a lower one in 4 of 7. "], "members": [{"member": "AlCl(CH₃)₂", "note": "No reliable value was found."}, {"member": "AlCl₂(CH₃)", "note": "F* + AlCl₂(CH₃) → Cl* + AlFCl(CH₃). Al goes to a bridging F of the same Al atom. In r²SCAN+rVV10 this path's own products lie 0.5 eV above the saddle. No path was converged up to one of its minima, so a higher saddle may lie there. In r²SCAN+rVV10 another proposed path, which wasn't followed, has a saddle 0.9 eV lower. Its starting surface lies 0.2 eV above its lowest form. Its own record lists a doubt. It counts from the gas bound at another site.", "r²SCAN+rVV10": 1.87, "HSE06-D3(BJ)": 1.87, "rev-vdW-DF2": 2.02, "RPBE": 2.75, "ωB97M-V": 1.85}, {"member": "AlCl₃", "note": "F* + AlCl₃ → Cl* + AlFCl₂. Al goes to a terminal F that isn't bonded to that Al atom. The Al–F bond is already made at the path's start, and its forming may have a barrier. In r²SCAN+rVV10 this path's own products lie 0.7 eV above the saddle. No path was converged up to one of its minima, so a higher saddle may lie there. Its path's highest saddle is another motion's."}, {"member": "BCl₃", "note": "No reliable value was found."}, {"member": "CCl₄", "note": "F* + CCl₄ → Cl* + CFCl₃. C goes to a terminal F that isn't bonded to that Al atom. On its way CCl₃ is held as a cation, with a Bader charge of +0.9. The path starts after a move of one of the surface's F, whose barrier is unknown. No path was converged up to one of its minima, so a higher saddle may lie there. Its starting surface lies 0.2 eV above its lowest form. Its own record lists a doubt.", "r²SCAN+rVV10": 1.11, "HSE06-D3(BJ)": 1.36, "rev-vdW-DF2": 1.17, "RPBE": 1.41}, {"member": "GaCl₃", "note": "F* + GaCl₃ → Cl* + GaFCl₂. Ga goes to a bridging F of the same Al atom. No path was found."}, {"member": "GeCl₄", "note": "No reliable value was found."}, {"member": "HCl", "note": "F* + HCl → Cl* + HF. H goes to a bridging F of the same Al atom. In r²SCAN+rVV10 this path's own products lie 0.1 eV above the saddle. No path was converged up to one of its minima, so a higher saddle may lie there. Its path's highest saddle is another motion's."}, {"member": "NbCl₅", "note": "No reliable value was found."}, {"member": "SOCl₂", "note": "No reliable value was found."}, {"member": "SiCl(CH₃)₃", "note": "F* + SiCl(CH₃)₃ → Cl* + SiF(CH₃)₃. Si goes to a bridging F of the same Al atom. No path was converged up to one of its minima, so a higher saddle may lie there. Its starting surface lies 0.2 eV above its lowest form. Its own record lists a doubt. It counts from the gas bound at another site.", "r²SCAN+rVV10": 1.49, "HSE06-D3(BJ)": 1.49, "rev-vdW-DF2": 1.52, "RPBE": 2.13, "ωB97M-V": 1.41}, {"member": "SiCl₂(CH₃)₂", "note": "F* + SiCl₂(CH₃)₂ → Cl* + SiFCl(CH₃)₂. Si goes to a bridging F of the same Al atom. No path was converged up to one of its minima, so a higher saddle may lie there. Its starting surface lies 0.2 eV above its lowest form. Its own record lists a doubt. It counts from the gas bound at another site.", "r²SCAN+rVV10": 1.26, "HSE06-D3(BJ)": 1.32, "rev-vdW-DF2": 1.22, "RPBE": 1.62, "ωB97M-V": 1.19}, {"member": "SiCl₃(CH₃)", "note": "F* + SiCl₃(CH₃) → Cl* + SiFCl₂(CH₃). Si goes to a bridging F of the same Al atom. Its starting surface lies 0.2 eV above its lowest form. Its own record lists a doubt. It counts from the gas bound at another site.", "r²SCAN+rVV10": 1.11, "HSE06-D3(BJ)": 1.18, "rev-vdW-DF2": 1.1, "RPBE": 1.51, "ωB97M-V": 1.04}, {"member": "SiCl₄", "note": "No reliable value was found."}, {"member": "SiHCl(CH₃)₂", "note": "No reliable value was found."}, {"member": "SnCl₄", "note": "F* + SnCl₄ → Cl* + SnFCl₃. Sn goes to a bridging F of the same Al atom. In r²SCAN+rVV10 this path's own products lie 0.6 eV above the saddle. No path was converged up to one of its minima, so a higher saddle may lie there. Its starting surface lies 0.2 eV above its lowest form. Its own record lists a doubt. It counts from the gas bound at another site.", "r²SCAN+rVV10": 1.4, "HSE06-D3(BJ)": 1.37, "rev-vdW-DF2": 1.33, "RPBE": 1.35, "ωB97M-V": 1.31}, {"member": "TiCl₄", "note": "F* + TiCl₄ → Cl* + TiFCl₃. Ti goes to a terminal F that isn't bonded to that Al atom. The Ti–F bond is already made at the path's start, and its forming may have a barrier. In r²SCAN+rVV10 this path's own products lie 1.1 eV above the saddle. DFT also followed a path whose top lies 0.16 eV lower. Its path ends far above the lowest product."}], "agreement": {"margin": 0.03, "all methods but RPBE": {"on_each_member's_sign": {"agree": 6, "disagree": 0}, "on_each_pair's_order": {"agree": 12, "disagree": 1, "too_close_to_tell": 2}}, "all methods": {"on_each_member's_sign": {"agree": 6, "disagree": 0}, "on_each_pair's_order": {"agree": 10, "disagree": 5}}, "HSE06-D3(BJ) against r²SCAN+rVV10": {"on_each_member's_sign": {"agree": 6, "disagree": 0}, "on_each_pair's_order": {"agree": 12, "disagree": 1, "too_close_to_tell": 2}, "mean_difference": 0.0583, "mean_absolute_difference_as_percent_of_the_mean_size": 5.0, "mean_absolute_difference_in_changes_between_members_as_percent_of_their_mean_size": 32.9}, "rev-vdW-DF2 against r²SCAN+rVV10": {"on_each_member's_sign": {"agree": 6, "disagree": 0}, "on_each_pair's_order": {"agree": 14, "disagree": 0, "too_close_to_tell": 1}, "mean_difference": 0.02, "mean_absolute_difference_as_percent_of_the_mean_size": 4.4, "mean_absolute_difference_in_changes_between_members_as_percent_of_their_mean_size": 28.3}, "ωB97M-V against r²SCAN+rVV10": {"on_each_member's_sign": {"agree": 5, "disagree": 0}, "on_each_pair's_order": {"agree": 10, "disagree": 0}, "mean_difference": -0.066, "mean_absolute_difference_as_percent_of_the_mean_size": 4.6, "mean_absolute_difference_in_changes_between_members_as_percent_of_their_mean_size": 8.6}, "RPBE against r²SCAN+rVV10": {"on_each_member's_sign": {"agree": 6, "disagree": 0}, "on_each_pair's_order": {"agree": 11, "disagree": 3, "too_close_to_tell": 1}, "mean_difference": 0.422, "mean_absolute_difference_as_percent_of_the_mean_size": 31.9, "mean_absolute_difference_in_changes_between_members_as_percent_of_their_mean_size": 112.4}}}, {"quantity": "the largest rise on the whole way from the reactants to the products, any desorption included, in eV", "methods_and_checks": ["A model of a step in thermal atomic layer etching. Materials and reagents are varied systematically, so this pair needn't be a known or workable etch. A star marks what is bound to the surface. Each gas is the one written molecule, though some would condense or form dimers, as those of Al and Ga do strongly. Plane-wave PAW DFT on slabs in the DFT code, with no zero-point terms. A learned potential proposed the structures, r²SCAN+rVV10 converged them, and any other method is a single point on those. This sort missed our check against the temperatures at which chlorosilanes begin to exchange Cl for F on fluoride powders, which tests only an order. Over 14 cases, the path's highest point over the free reagent in r²SCAN+rVV10 put 16 of 22 like pairs (73%) in the measured order, where the mark was 75% and chance gives 50%. No other reagent or sort of surface was tested. Si(CH₃)₄, which doesn't react, lay above SiCl₄ on 5 of the 5 fluorides that have both values, where the mark was 5 of 6. No single step's measured barrier was found. RPBE has no dispersion term, so can put a state that dispersion binds, as it does a large adsorbed molecule, far too high. The methods' agreement is therefore also counted without it. A search with twice the effort and another seed led DFT to a highest saddle or a product over 0.1 eV lower in 8 of 28 repeated cases (by up to 1.19 eV), and to another sort of outcome in 3. On bare oxides alone, it found a lower one in 4 of 7. "], "members": [{"member": "AlCl(CH₃)₂", "note": "F* + AlCl(CH₃)₂ → Cl* + AlF(CH₃)₂. Al goes to a terminal F of the same Al atom. The Al–F bond is already made at the path's start, and its forming may have a barrier. In r²SCAN+rVV10 this path's own products lie 0.2 eV above the saddle. No path was converged up to one of its minima, so a higher saddle may lie there. Its starting surface lies 0.2 eV above its lowest form. In r²SCAN+rVV10 it is the leaving molecule's desorption (with any later settling of the surface), after the exchange, from the most strongly bound state that was found, into which no path was calculated. Along the path alone it's 2.45 eV. It runs up to products 0.4 eV above their lowest form. Its own record lists a doubt.", "r²SCAN+rVV10": 2.62, "HSE06-D3(BJ)": 2.51, "rev-vdW-DF2": 2.35, "RPBE": 2.89, "ωB97M-V": 2.57}, {"member": "AlCl₂(CH₃)", "note": "F* + AlCl₂(CH₃) → Cl* + AlFCl(CH₃). Al goes to a bridging F of the same Al atom. In r²SCAN+rVV10 this path's own products lie 0.5 eV above the saddle. No path was converged up to one of its minima, so a higher saddle may lie there. In r²SCAN+rVV10 another proposed path, which wasn't followed, has a saddle 0.9 eV lower. Its starting surface lies 0.2 eV above its lowest form. In r²SCAN+rVV10 it is the leaving molecule's desorption (with any later settling of the surface), after the exchange, from the most strongly bound state that was found, into which no path was calculated. Along the path alone it's 2.34 eV. Its own record lists a doubt.", "r²SCAN+rVV10": 2.73, "HSE06-D3(BJ)": 2.63, "rev-vdW-DF2": 2.41, "RPBE": 2.75, "ωB97M-V": 2.68}, {"member": "AlCl₃", "note": "F* + AlCl₃ → Cl* + AlFCl₂. Al goes to a terminal F that isn't bonded to that Al atom. The Al–F bond is already made at the path's start, and its forming may have a barrier. In r²SCAN+rVV10 this path's own products lie 0.7 eV above the saddle. No path was converged up to one of its minima, so a higher saddle may lie there. Its path's highest saddle is another motion's. Only a part of the step has a saddle, so this path may rise further. Its starting surface lies 0.2 eV above its lowest form. In r²SCAN+rVV10 it is the leaving molecule's desorption (with any later settling of the surface), after the exchange, from the most strongly bound state that was found, into which no path was calculated. Along the path alone it's 2.32 eV. Its own record lists a doubt.", "r²SCAN+rVV10": 2.68, "HSE06-D3(BJ)": 2.59, "rev-vdW-DF2": 2.35, "RPBE": 1.6, "ωB97M-V": 2.63}, {"member": "BCl₃", "note": "F* + BCl₃ → Cl* + BFCl₂. B goes to a bridging F of the same Al atom. The barrier counts from a state in which one of the gas's ligands is also bonded to another metal atom than the reacting one, and so includes its release from there. No path was converged up to one of its minima, so a higher saddle may lie there. Its starting surface lies 0.2 eV above its lowest form. Its own record lists a doubt. It counts from the gas bound at another site. ", "r²SCAN+rVV10": 0.99, "HSE06-D3(BJ)": 1.01, "rev-vdW-DF2": 0.91, "RPBE": 0.96, "ωB97M-V": 0.96}, {"member": "CCl₄", "note": "F* + CCl₄ → Cl* + CFCl₃. C goes to a terminal F that isn't bonded to that Al atom. On its way CCl₃ is held as a cation, with a Bader charge of +0.9. The path starts after a move of one of the surface's F, whose barrier is unknown. No path was converged up to one of its minima, so a higher saddle may lie there. A rearrangement probably hides the desorption's cost, so it may be far too low. Its starting surface lies 0.2 eV above its lowest form. Its own record lists a doubt.", "r²SCAN+rVV10": 1.11, "HSE06-D3(BJ)": 1.36, "rev-vdW-DF2": 1.17, "RPBE": 1.73}, {"member": "GaCl₃", "note": "F* + GaCl₃ → Cl* + GaFCl₂. Ga goes to a bridging F of the same Al atom. No path was found."}, {"member": "GeCl₄", "note": "No reliable value was found."}, {"member": "HCl", "note": "F* + HCl → Cl* + HF. H goes to a bridging F of the same Al atom. In r²SCAN+rVV10 this path's own products lie 0.1 eV above the saddle. No path was converged up to one of its minima, so a higher saddle may lie there. Its starting surface lies 0.2 eV above its lowest form. Its own record lists a doubt. It counts from the gas bound at another site.", "r²SCAN+rVV10": 1.03, "HSE06-D3(BJ)": 0.85, "rev-vdW-DF2": 0.89, "RPBE": 0.99, "ωB97M-V": 0.87}, {"member": "NbCl₅", "note": "F* + NbCl₅ → Cl* + NbFCl₄. Nb goes to a terminal F that isn't bonded to that Al atom. The Nb–F bond is already made at the path's start, and its forming may have a barrier. In r²SCAN+rVV10 this path's own products lie 0.4 eV above the saddle. In r²SCAN+rVV10 another proposed path, which wasn't followed, has a saddle 0.4 eV lower. Its starting surface lies 0.2 eV above its lowest form. In r²SCAN+rVV10 it is the leaving molecule's desorption (with any later settling of the surface), after the exchange, from the most strongly bound state that was found, into which no path was calculated. Along the path alone it's 1.71 eV. Its own record lists a doubt.", "r²SCAN+rVV10": 1.95, "HSE06-D3(BJ)": 1.9, "rev-vdW-DF2": 1.68, "RPBE": 1.49}, {"member": "SOCl₂", "note": "No reliable value was found."}, {"member": "SiCl(CH₃)₃", "note": "F* + SiCl(CH₃)₃ → Cl* + SiF(CH₃)₃. Si goes to a bridging F of the same Al atom. No path was converged up to one of its minima, so a higher saddle may lie there. Its starting surface lies 0.2 eV above its lowest form. Its own record lists a doubt. It counts from the gas bound at another site.", "r²SCAN+rVV10": 1.49, "HSE06-D3(BJ)": 1.49, "rev-vdW-DF2": 1.52, "RPBE": 2.13, "ωB97M-V": 1.41}, {"member": "SiCl₂(CH₃)₂", "note": "F* + SiCl₂(CH₃)₂ → Cl* + SiFCl(CH₃)₂. Si goes to a bridging F of the same Al atom. No path was converged up to one of its minima, so a higher saddle may lie there. Its starting surface lies 0.2 eV above its lowest form. Its own record lists a doubt. It counts from the gas bound at another site.", "r²SCAN+rVV10": 1.26, "HSE06-D3(BJ)": 1.32, "rev-vdW-DF2": 1.22, "RPBE": 1.74, "ωB97M-V": 1.19}, {"member": "SiCl₃(CH₃)", "note": "F* + SiCl₃(CH₃) → Cl* + SiFCl₂(CH₃). Si goes to a bridging F of the same Al atom. Its starting surface lies 0.2 eV above its lowest form. Its own record lists a doubt. It counts from the gas bound at another site.", "r²SCAN+rVV10": 1.11, "HSE06-D3(BJ)": 1.18, "rev-vdW-DF2": 1.1, "RPBE": 1.74, "ωB97M-V": 1.04}, {"member": "SiCl₄", "note": "No reliable value was found."}, {"member": "SiHCl(CH₃)₂", "note": "F* + SiHCl(CH₃)₂ → Cl* + SiHF(CH₃)₂. Si goes to a bridging F of the same Al atom. Its starting surface lies 0.2 eV above its lowest form. In r²SCAN+rVV10 it is the leaving molecule's desorption (with any later settling of the surface), after the exchange, from the most strongly bound state that a separate search found, into which no path was calculated. Along the path alone it's 1.19 eV. Its own record lists a doubt.", "r²SCAN+rVV10": 1.39, "HSE06-D3(BJ)": 1.33, "rev-vdW-DF2": 1.31, "RPBE": 1.58, "ωB97M-V": 1.4}, {"member": "SnCl₄", "note": "F* + SnCl₄ → Cl* + SnFCl₃. Sn goes to a bridging F of the same Al atom. In r²SCAN+rVV10 this path's own products lie 0.6 eV above the saddle. No path was converged up to one of its minima, so a higher saddle may lie there. Its starting surface lies 0.2 eV above its lowest form. Its own record lists a doubt. It counts from the gas bound at another site.", "r²SCAN+rVV10": 2.04, "HSE06-D3(BJ)": 2.02, "rev-vdW-DF2": 1.74, "RPBE": 1.43, "ωB97M-V": 1.96}, {"member": "TiCl₄", "note": "F* + TiCl₄ → Cl* + TiFCl₃. Ti goes to a terminal F that isn't bonded to that Al atom. The Ti–F bond is already made at the path's start, and its forming may have a barrier. In r²SCAN+rVV10 this path's own products lie 1.1 eV above the saddle. DFT also followed a path whose top lies 0.16 eV lower. Its path ends far above the lowest product."}], "agreement": {"margin": 0.03, "all methods but RPBE": {"on_each_member's_sign": {"agree": 12, "disagree": 0}, "on_each_pair's_order": {"agree": 59, "disagree": 2, "too_close_to_tell": 5}}, "all methods": {"on_each_member's_sign": {"agree": 12, "disagree": 0}, "on_each_pair's_order": {"agree": 40, "disagree": 22, "too_close_to_tell": 4}}, "HSE06-D3(BJ) against r²SCAN+rVV10": {"on_each_member's_sign": {"agree": 12, "disagree": 0}, "on_each_pair's_order": {"agree": 61, "disagree": 2, "too_close_to_tell": 3}, "mean_difference": -0.0175, "mean_absolute_difference_as_percent_of_the_mean_size": 5.0, "mean_absolute_difference_in_changes_between_members_as_percent_of_their_mean_size": 16.0}, "rev-vdW-DF2 against r²SCAN+rVV10": {"on_each_member's_sign": {"agree": 12, "disagree": 0}, "on_each_pair's_order": {"agree": 63, "disagree": 0, "too_close_to_tell": 3}, "mean_difference": -0.146, "mean_absolute_difference_as_percent_of_the_mean_size": 9.5, "mean_absolute_difference_in_changes_between_members_as_percent_of_their_mean_size": 21.9}, "ωB97M-V against r²SCAN+rVV10": {"on_each_member's_sign": {"agree": 10, "disagree": 0}, "on_each_pair's_order": {"agree": 43, "disagree": 1, "too_close_to_tell": 1}, "mean_difference": -0.063, "mean_absolute_difference_as_percent_of_the_mean_size": 3.7, "mean_absolute_difference_in_changes_between_members_as_percent_of_their_mean_size": 5.7}, "RPBE against r²SCAN+rVV10": {"on_each_member's_sign": {"agree": 12, "disagree": 0}, "on_each_pair's_order": {"agree": 41, "disagree": 20, "too_close_to_tell": 5}, "mean_difference": 0.0525, "mean_absolute_difference_as_percent_of_the_mean_size": 24.9, "mean_absolute_difference_in_changes_between_members_as_percent_of_their_mean_size": 80.4}}}, {"quantity": "the saddle's energy from the gas, in eV", "methods_and_checks": ["A model of a step in thermal atomic layer etching. Materials and reagents are varied systematically, so this pair needn't be a known or workable etch. A star marks what is bound to the surface. Each gas is the one written molecule, though some would condense or form dimers, as those of Al and Ga do strongly. Plane-wave PAW DFT on slabs in the DFT code, with no zero-point terms. A learned potential proposed the structures, r²SCAN+rVV10 converged them, and any other method is a single point on those. This sort missed our check against the temperatures at which chlorosilanes begin to exchange Cl for F on fluoride powders, which tests only an order. Over 14 cases, the path's highest point over the free reagent in r²SCAN+rVV10 put 16 of 22 like pairs (73%) in the measured order, where the mark was 75% and chance gives 50%. No other reagent or sort of surface was tested. Si(CH₃)₄, which doesn't react, lay above SiCl₄ on 5 of the 5 fluorides that have both values, where the mark was 5 of 6. No single step's measured barrier was found. RPBE has no dispersion term, so can put a state that dispersion binds, as it does a large adsorbed molecule, far too high. The methods' agreement is therefore also counted without it. A search with twice the effort and another seed led DFT to a highest saddle or a product over 0.1 eV lower in 8 of 28 repeated cases (by up to 1.19 eV), and to another sort of outcome in 3. On bare oxides alone, it found a lower one in 4 of 7. "], "members": [{"member": "AlCl(CH₃)₂", "note": "No reliable value was found."}, {"member": "AlCl₂(CH₃)", "note": "F* + AlCl₂(CH₃) → Cl* + AlFCl(CH₃). Al goes to a bridging F of the same Al atom. In r²SCAN+rVV10 this path's own products lie 0.5 eV above the saddle. No path was converged up to one of its minima, so a higher saddle may lie there. In r²SCAN+rVV10 another proposed path, which wasn't followed, has a saddle 0.9 eV lower. Its starting surface lies 0.2 eV above its lowest form. Its own record lists a doubt.", "r²SCAN+rVV10": -0.38, "HSE06-D3(BJ)": -0.37, "rev-vdW-DF2": -0.01, "RPBE": 1.5, "ωB97M-V": -0.37}, {"member": "AlCl₃", "note": "F* + AlCl₃ → Cl* + AlFCl₂. Al goes to a terminal F that isn't bonded to that Al atom. The Al–F bond is already made at the path's start, and its forming may have a barrier. In r²SCAN+rVV10 this path's own products lie 0.7 eV above the saddle. No path was converged up to one of its minima, so a higher saddle may lie there. Its path's highest saddle is another motion's."}, {"member": "BCl₃", "note": "F* + BCl₃ → Cl* + BFCl₂. B goes to a bridging F of the same Al atom. The barrier counts from a state in which one of the gas's ligands is also bonded to another metal atom than the reacting one, and so includes its release from there. No path was converged up to one of its minima, so a higher saddle may lie there. Its starting surface lies 0.2 eV above its lowest form. Its own record lists a doubt. ", "r²SCAN+rVV10": -0.11, "HSE06-D3(BJ)": -0.11, "rev-vdW-DF2": 0.02, "RPBE": 0.96, "ωB97M-V": -0.16}, {"member": "CCl₄", "note": "F* + CCl₄ → Cl* + CFCl₃. C goes to a terminal F that isn't bonded to that Al atom. On its way CCl₃ is held as a cation, with a Bader charge of +0.9. The path starts after a move of one of the surface's F, whose barrier is unknown. No path was converged up to one of its minima, so a higher saddle may lie there. Its starting surface lies 0.2 eV above its lowest form. Its own record lists a doubt.", "r²SCAN+rVV10": 0.55, "HSE06-D3(BJ)": 0.79, "rev-vdW-DF2": 0.73, "RPBE": 1.73}, {"member": "GaCl₃", "note": "F* + GaCl₃ → Cl* + GaFCl₂. Ga goes to a bridging F of the same Al atom. No path was found."}, {"member": "GeCl₄", "note": "F* + GeCl₄ → Cl* + GeFCl₃. Ge goes to a bridging F of the same Al atom. Its starting surface lies 0.2 eV above its lowest form. Its own record lists a doubt.", "r²SCAN+rVV10": 0.37, "HSE06-D3(BJ)": 0.39, "rev-vdW-DF2": 0.52, "RPBE": 1.81, "ωB97M-V": 0.36}, {"member": "HCl", "note": "F* + HCl → Cl* + HF. H goes to a bridging F of the same Al atom. In r²SCAN+rVV10 this path's own products lie 0.1 eV above the saddle. No path was converged up to one of its minima, so a higher saddle may lie there. Its path's highest saddle is another motion's."}, {"member": "NbCl₅", "note": "No reliable value was found."}, {"member": "SOCl₂", "note": "No reliable value was found."}, {"member": "SiCl(CH₃)₃", "note": "F* + SiCl(CH₃)₃ → Cl* + SiF(CH₃)₃. Si goes to a bridging F of the same Al atom. No path was converged up to one of its minima, so a higher saddle may lie there. Its starting surface lies 0.2 eV above its lowest form. Its own record lists a doubt.", "r²SCAN+rVV10": 0.42, "HSE06-D3(BJ)": 0.43, "rev-vdW-DF2": 0.49, "RPBE": 1.7, "ωB97M-V": 0.34}, {"member": "SiCl₂(CH₃)₂", "note": "F* + SiCl₂(CH₃)₂ → Cl* + SiFCl(CH₃)₂. Si goes to a bridging F of the same Al atom. No path was converged up to one of its minima, so a higher saddle may lie there. Its starting surface lies 0.2 eV above its lowest form. Its own record lists a doubt.", "r²SCAN+rVV10": 0.44, "HSE06-D3(BJ)": 0.42, "rev-vdW-DF2": 0.52, "RPBE": 1.74, "ωB97M-V": 0.37}, {"member": "SiCl₃(CH₃)", "note": "F* + SiCl₃(CH₃) → Cl* + SiFCl₂(CH₃). Si goes to a bridging F of the same Al atom. Its starting surface lies 0.2 eV above its lowest form. Its own record lists a doubt.", "r²SCAN+rVV10": 0.43, "HSE06-D3(BJ)": 0.41, "rev-vdW-DF2": 0.54, "RPBE": 1.74, "ωB97M-V": 0.36}, {"member": "SiCl₄", "note": "F* + SiCl₄ → Cl* + SiFCl₃. Si goes to a bridging F of the same Al atom. Its starting surface lies 0.2 eV above its lowest form. Its own record lists a doubt.", "r²SCAN+rVV10": 0.44, "HSE06-D3(BJ)": 0.4, "rev-vdW-DF2": 0.58, "RPBE": 1.88, "ωB97M-V": 0.37}, {"member": "SiHCl(CH₃)₂", "note": "F* + SiHCl(CH₃)₂ → Cl* + SiHF(CH₃)₂. Si goes to a bridging F of the same Al atom. Its starting surface lies 0.2 eV above its lowest form. Its own record lists a doubt.", "r²SCAN+rVV10": 0.38, "HSE06-D3(BJ)": 0.37, "rev-vdW-DF2": 0.46, "RPBE": 1.55, "ωB97M-V": 0.3}, {"member": "SnCl₄", "note": "F* + SnCl₄ → Cl* + SnFCl₃. Sn goes to a bridging F of the same Al atom. In r²SCAN+rVV10 this path's own products lie 0.6 eV above the saddle. No path was converged up to one of its minima, so a higher saddle may lie there. Its starting surface lies 0.2 eV above its lowest form. Its own record lists a doubt.", "r²SCAN+rVV10": 0.02, "HSE06-D3(BJ)": -0.03, "rev-vdW-DF2": 0.24, "RPBE": 1.43, "ωB97M-V": -0.01}, {"member": "TiCl₄", "note": "F* + TiCl₄ → Cl* + TiFCl₃. Ti goes to a terminal F that isn't bonded to that Al atom. The Ti–F bond is already made at the path's start, and its forming may have a barrier. In r²SCAN+rVV10 this path's own products lie 1.1 eV above the saddle. DFT also followed a path whose top lies 0.16 eV lower. Its path ends far above the lowest product."}], "agreement": {"margin": 0.03, "all methods but RPBE": {"on_each_member's_sign": {"agree": 7, "disagree": 0, "too_close_to_tell": 3}, "on_each_pair's_order": {"agree": 31, "disagree": 0, "too_close_to_tell": 14}}, "all methods": {"on_each_member's_sign": {"agree": 7, "disagree": 2, "too_close_to_tell": 1}, "on_each_pair's_order": {"agree": 25, "disagree": 7, "too_close_to_tell": 13}}, "HSE06-D3(BJ) against r²SCAN+rVV10": {"on_each_member's_sign": {"agree": 9, "disagree": 0, "too_close_to_tell": 1}, "on_each_pair's_order": {"agree": 34, "disagree": 0, "too_close_to_tell": 11}, "mean_difference": 0.014, "mean_absolute_difference_as_percent_of_the_mean_size": 11.9, "mean_absolute_difference_in_changes_between_members_as_percent_of_their_mean_size": 22.6}, "rev-vdW-DF2 against r²SCAN+rVV10": {"on_each_member's_sign": {"agree": 7, "disagree": 0, "too_close_to_tell": 3}, "on_each_pair's_order": {"agree": 33, "disagree": 0, "too_close_to_tell": 12}, "mean_difference": 0.153, "mean_absolute_difference_as_percent_of_the_mean_size": 43.2, "mean_absolute_difference_in_changes_between_members_as_percent_of_their_mean_size": 29.6}, "ωB97M-V against r²SCAN+rVV10": {"on_each_member's_sign": {"agree": 8, "disagree": 0, "too_close_to_tell": 1}, "on_each_pair's_order": {"agree": 25, "disagree": 0, "too_close_to_tell": 11}, "mean_difference": -0.05, "mean_absolute_difference_as_percent_of_the_mean_size": 15.7, "mean_absolute_difference_in_changes_between_members_as_percent_of_their_mean_size": 11.6}, "RPBE against r²SCAN+rVV10": {"on_each_member's_sign": {"agree": 7, "disagree": 2, "too_close_to_tell": 1}, "on_each_pair's_order": {"agree": 28, "disagree": 7, "too_close_to_tell": 10}, "mean_difference": 1.35, "mean_absolute_difference_as_percent_of_the_mean_size": 380.8, "mean_absolute_difference_in_changes_between_members_as_percent_of_their_mean_size": 74.8}}}, {"quantity": "the adsorption energy, in eV", "methods_and_checks": ["A model of a step in thermal atomic layer etching. Materials and reagents are varied systematically, so this pair needn't be a known or workable etch. A star marks what is bound to the surface. Each gas is the one written molecule, though some would condense or form dimers, as those of Al and Ga do strongly. Plane-wave PAW DFT on slabs in the DFT code, with no zero-point terms. A learned potential proposed the structures, r²SCAN+rVV10 converged them, and any other method is a single point on those. This sort missed our check against the temperatures at which chlorosilanes begin to exchange Cl for F on fluoride powders, which tests only an order. Over 14 cases, the path's highest point over the free reagent in r²SCAN+rVV10 put 16 of 22 like pairs (73%) in the measured order, where the mark was 75% and chance gives 50%. No other reagent or sort of surface was tested. Si(CH₃)₄, which doesn't react, lay above SiCl₄ on 5 of the 5 fluorides that have both values, where the mark was 5 of 6. No single step's measured barrier was found. RPBE has no dispersion term, so can put a state that dispersion binds, as it does a large adsorbed molecule, far too high. The methods' agreement is therefore also counted without it. A search with twice the effort and another seed led DFT to a highest saddle or a product over 0.1 eV lower in 8 of 28 repeated cases (by up to 1.19 eV), and to another sort of outcome in 3. On bare oxides alone, it found a lower one in 4 of 7. "], "members": [{"member": "AlCl(CH₃)₂", "note": "F* + AlCl(CH₃)₂ → Cl* + AlF(CH₃)₂. The gas is bound as an adduct, by its Al to the surface's F. Its starting surface lies 0.2 eV above its lowest form. Its own record lists a doubt.", "r²SCAN+rVV10": -2.2, "HSE06-D3(BJ)": -2.18, "rev-vdW-DF2": -2.02, "RPBE": -1.3, "ωB97M-V": -2.17}, {"member": "AlCl₂(CH₃)", "note": "F* + AlCl₂(CH₃) → Cl* + AlFCl(CH₃). The gas is bound as an adduct, by its Al to the surface's F. Its starting surface lies 0.2 eV above its lowest form. Its own record lists a doubt.", "r²SCAN+rVV10": -2.25, "HSE06-D3(BJ)": -2.24, "rev-vdW-DF2": -2.03, "RPBE": -1.25, "ωB97M-V": -2.22}, {"member": "AlCl₃", "note": "F* + AlCl₃ → Cl* + AlFCl₂. The gas is bound as an adduct, by its Al to the surface's F. Its starting surface lies 0.2 eV above its lowest form. Its own record lists a doubt.", "r²SCAN+rVV10": -2.22, "HSE06-D3(BJ)": -2.2, "rev-vdW-DF2": -1.97, "RPBE": -1.15, "ωB97M-V": -2.19}, {"member": "BCl₃", "note": "F* + BCl₃ → Cl* + BFCl₂. The gas is bound as an adduct, by its B to the surface's O. Its starting surface lies 0.2 eV above its lowest form. Its own record lists a doubt.", "r²SCAN+rVV10": -1.1, "HSE06-D3(BJ)": -1.13, "rev-vdW-DF2": -0.89, "RPBE": 0.11, "ωB97M-V": -1.12}, {"member": "CCl₄", "note": "F* + CCl₄ → Cl* + CFCl₃. Its starting surface lies 0.2 eV above its lowest form. Its own record lists a doubt.", "r²SCAN+rVV10": -0.56, "HSE06-D3(BJ)": -0.56, "rev-vdW-DF2": -0.44, "RPBE": 0.31}, {"member": "GaCl₃", "note": "F* + GaCl₃ → Cl* + GaFCl₂. The gas is bound as an adduct, by its Ga to the surface's F. Its starting surface lies 0.2 eV above its lowest form. Its own record lists a doubt.", "r²SCAN+rVV10": -1.73, "HSE06-D3(BJ)": -1.7, "rev-vdW-DF2": -1.48, "RPBE": -0.68, "ωB97M-V": -1.71}, {"member": "GeCl₄", "note": "No reliable value was found."}, {"member": "HCl", "note": "F* + HCl → Cl* + HF. Its starting surface lies 0.2 eV above its lowest form. Its own record lists a doubt.", "r²SCAN+rVV10": -0.7, "HSE06-D3(BJ)": -0.64, "rev-vdW-DF2": -0.5, "RPBE": 0.13, "ωB97M-V": -0.59}, {"member": "NbCl₅", "note": "F* + NbCl₅ → Cl* + NbFCl₄. The gas is bound as an adduct, by its Nb to the surface's F. Its starting surface lies 0.2 eV above its lowest form. Its own record lists a doubt.", "r²SCAN+rVV10": -1.62, "HSE06-D3(BJ)": -1.65, "rev-vdW-DF2": -1.4, "RPBE": -0.36}, {"member": "SOCl₂", "note": "F* + SOCl₂ → Cl* + SOFCl. Its starting surface lies 0.2 eV above its lowest form. Its own record lists a doubt.", "r²SCAN+rVV10": -1.28, "HSE06-D3(BJ)": -1.28, "rev-vdW-DF2": -1.16, "RPBE": -0.48}, {"member": "SiCl(CH₃)₃", "note": "F* + SiCl(CH₃)₃ → Cl* + SiF(CH₃)₃. Its starting surface lies 0.2 eV above its lowest form. Its own record lists a doubt.", "r²SCAN+rVV10": -1.06, "HSE06-D3(BJ)": -1.06, "rev-vdW-DF2": -1.03, "RPBE": -0.44, "ωB97M-V": -1.06}, {"member": "SiCl₂(CH₃)₂", "note": "F* + SiCl₂(CH₃)₂ → Cl* + SiFCl(CH₃)₂. Its starting surface lies 0.2 eV above its lowest form. Its own record lists a doubt.", "r²SCAN+rVV10": -0.82, "HSE06-D3(BJ)": -0.9, "rev-vdW-DF2": -0.7, "RPBE": 0.12, "ωB97M-V": -0.82}, {"member": "SiCl₃(CH₃)", "note": "F* + SiCl₃(CH₃) → Cl* + SiFCl₂(CH₃). Its starting surface lies 0.2 eV above its lowest form. Its own record lists a doubt.", "r²SCAN+rVV10": -0.68, "HSE06-D3(BJ)": -0.77, "rev-vdW-DF2": -0.56, "RPBE": 0.24, "ωB97M-V": -0.68}, {"member": "SiCl₄", "note": "No reliable value was found."}, {"member": "SiHCl(CH₃)₂", "note": "No reliable value was found."}, {"member": "SnCl₄", "note": "F* + SnCl₄ → Cl* + SnFCl₃. The gas is bound as an adduct, by its Sn to the surface's O. Its starting surface lies 0.2 eV above its lowest form. Its own record lists a doubt.", "r²SCAN+rVV10": -1.38, "HSE06-D3(BJ)": -1.4, "rev-vdW-DF2": -1.09, "RPBE": 0.08, "ωB97M-V": -1.32}, {"member": "TiCl₄", "note": "F* + TiCl₄ → Cl* + TiFCl₃. The gas is bound as an adduct, by its Ti to the surface's O. Its starting surface lies 0.2 eV above its lowest form. Its own record lists a doubt.", "r²SCAN+rVV10": -1.53, "HSE06-D3(BJ)": -1.65, "rev-vdW-DF2": -1.24, "RPBE": -0.09, "ωB97M-V": -1.54}], "agreement": {"margin": 0.03, "all methods but RPBE": {"on_each_member's_sign": {"agree": 14, "disagree": 0}, "on_each_pair's_order": {"agree": 84, "disagree": 2, "too_close_to_tell": 5}}, "all methods": {"on_each_member's_sign": {"agree": 8, "disagree": 6}, "on_each_pair's_order": {"agree": 75, "disagree": 9, "too_close_to_tell": 7}}, "HSE06-D3(BJ) against r²SCAN+rVV10": {"on_each_member's_sign": {"agree": 14, "disagree": 0}, "on_each_pair's_order": {"agree": 87, "disagree": 0, "too_close_to_tell": 4}, "mean_difference": -0.0164, "mean_absolute_difference_as_percent_of_the_mean_size": 2.7, "mean_absolute_difference_in_changes_between_members_as_percent_of_their_mean_size": 8.2}, "rev-vdW-DF2 against r²SCAN+rVV10": {"on_each_member's_sign": {"agree": 14, "disagree": 0}, "on_each_pair's_order": {"agree": 85, "disagree": 2, "too_close_to_tell": 4}, "mean_difference": 0.187, "mean_absolute_difference_as_percent_of_the_mean_size": 13.7, "mean_absolute_difference_in_changes_between_members_as_percent_of_their_mean_size": 12.6}, "ωB97M-V against r²SCAN+rVV10": {"on_each_member's_sign": {"agree": 11, "disagree": 0}, "on_each_pair's_order": {"agree": 52, "disagree": 0, "too_close_to_tell": 3}, "mean_difference": 0.0227, "mean_absolute_difference_as_percent_of_the_mean_size": 2.0, "mean_absolute_difference_in_changes_between_members_as_percent_of_their_mean_size": 5.6}, "RPBE against r²SCAN+rVV10": {"on_each_member's_sign": {"agree": 8, "disagree": 6}, "on_each_pair's_order": {"agree": 76, "disagree": 8, "too_close_to_tell": 7}, "mean_difference": 1.03, "mean_absolute_difference_as_percent_of_the_mean_size": 75.1, "mean_absolute_difference_in_changes_between_members_as_percent_of_their_mean_size": 40.5}}}, {"quantity": "the reaction energy, in eV", "methods_and_checks": ["A model of a step in thermal atomic layer etching. Materials and reagents are varied systematically, so this pair needn't be a known or workable etch. A star marks what is bound to the surface. Each gas is the one written molecule, though some would condense or form dimers, as those of Al and Ga do strongly. Plane-wave PAW DFT on slabs in the DFT code, with no zero-point terms. A learned potential proposed the structures, r²SCAN+rVV10 converged them, and any other method is a single point on those. This sort missed our check against the temperatures at which chlorosilanes begin to exchange Cl for F on fluoride powders, which tests only an order. Over 14 cases, the path's highest point over the free reagent in r²SCAN+rVV10 put 16 of 22 like pairs (73%) in the measured order, where the mark was 75% and chance gives 50%. No other reagent or sort of surface was tested. Si(CH₃)₄, which doesn't react, lay above SiCl₄ on 5 of the 5 fluorides that have both values, where the mark was 5 of 6. No single step's measured barrier was found. RPBE has no dispersion term, so can put a state that dispersion binds, as it does a large adsorbed molecule, far too high. The methods' agreement is therefore also counted without it. A search with twice the effort and another seed led DFT to a highest saddle or a product over 0.1 eV lower in 8 of 28 repeated cases (by up to 1.19 eV), and to another sort of outcome in 3. On bare oxides alone, it found a lower one in 4 of 7. "], "members": [{"member": "AlCl(CH₃)₂", "note": "F* + AlCl(CH₃)₂ → Cl* + AlF(CH₃)₂. The surfaces before and after are each in the lowest form that was found with the ligand on that atom, and not the path's own. In that form, 1 of the surface's own O has changed site. That state's energy includes this, on which the methods can differ much. Any moves count from a rebuilt surface, 0.21 eV below the prepared one in r²SCAN+rVV10, in which the Al atom has 4 F and 2 O as neighbours. An O and an F have also traded sites about 5 Å from that atom, which gives 0.05 eV of that gain. Its own record lists a doubt.", "r²SCAN+rVV10": 0.07, "rev-vdW-DF2": 0.08, "RPBE": 0.19, "HSE06-D3(BJ)": 0.03, "ωB97M-V": 0.06}, {"member": "AlCl₂(CH₃)", "note": "F* + AlCl₂(CH₃) → Cl* + AlFCl(CH₃). The surfaces before and after are each in the lowest form that was found with the ligand on that atom, and not the path's own. In that form, 1 of the surface's own O has changed site. That state's energy includes this, on which the methods can differ much. Any moves count from a rebuilt surface, 0.21 eV below the prepared one in r²SCAN+rVV10, in which the Al atom has 4 F and 2 O as neighbours. An O and an F have also traded sites about 5 Å from that atom, which gives 0.05 eV of that gain. Its own record lists a doubt.", "r²SCAN+rVV10": 0.04, "rev-vdW-DF2": 0.07, "RPBE": 0.17, "HSE06-D3(BJ)": 0.01, "ωB97M-V": 0.04}, {"member": "AlCl₃", "note": "F* + AlCl₃ → Cl* + AlFCl₂. The surfaces before and after are each in the lowest form that was found with the ligand on that atom, and not the path's own. In that form, 1 of the surface's own O has changed site. That state's energy includes this, on which the methods can differ much. Any moves count from a rebuilt surface, 0.21 eV below the prepared one in r²SCAN+rVV10, in which the Al atom has 4 F and 2 O as neighbours. An O and an F have also traded sites about 5 Å from that atom, which gives 0.05 eV of that gain. Its own record lists a doubt.", "r²SCAN+rVV10": 0.05, "rev-vdW-DF2": 0.08, "RPBE": 0.18, "HSE06-D3(BJ)": 0.02, "ωB97M-V": 0.05}, {"member": "BCl₃", "note": "F* + BCl₃ → Cl* + BFCl₂. The surfaces before and after are each in the lowest form that was found with the ligand on that atom, and not the path's own. In that form, 1 of the surface's own O has changed site. That state's energy includes this, on which the methods can differ much. Any moves count from a rebuilt surface, 0.21 eV below the prepared one in r²SCAN+rVV10, in which the Al atom has 4 F and 2 O as neighbours. An O and an F have also traded sites about 5 Å from that atom, which gives 0.05 eV of that gain. Its own record lists a doubt.", "r²SCAN+rVV10": -0.32, "rev-vdW-DF2": -0.23, "RPBE": -0.14, "HSE06-D3(BJ)": -0.36, "ωB97M-V": -0.34}, {"member": "CCl₄", "note": "F* + CCl₄ → Cl* + CFCl₃. The surfaces before and after are each in the lowest form that was found with the ligand on that atom, and not the path's own. In that form, 1 of the surface's own O has changed site. That state's energy includes this, on which the methods can differ much. Any moves count from a rebuilt surface, 0.21 eV below the prepared one in r²SCAN+rVV10, in which the Al atom has 4 F and 2 O as neighbours. An O and an F have also traded sites about 5 Å from that atom, which gives 0.05 eV of that gain. Its own record lists a doubt.", "r²SCAN+rVV10": 0.02, "rev-vdW-DF2": 0.16, "RPBE": 0.18, "HSE06-D3(BJ)": -0.01, "ωB97M-V": 0.06}, {"member": "GaCl₃", "note": "F* + GaCl₃ → Cl* + GaFCl₂. The surfaces before and after are each in the lowest form that was found with the ligand on that atom, and not the path's own. In that form, 1 of the surface's own O has changed site. That state's energy includes this, on which the methods can differ much. Any moves count from a rebuilt surface, 0.21 eV below the prepared one in r²SCAN+rVV10, in which the Al atom has 4 F and 2 O as neighbours. An O and an F have also traded sites about 5 Å from that atom, which gives 0.05 eV of that gain. Its own record lists a doubt.", "r²SCAN+rVV10": 0.63, "rev-vdW-DF2": 0.67, "RPBE": 0.73, "HSE06-D3(BJ)": 0.61, "ωB97M-V": 0.64}, {"member": "GeCl₄", "note": "F* + GeCl₄ → Cl* + GeFCl₃. The surfaces before and after are each in the lowest form that was found with the ligand on that atom, and not the path's own. In that form, 1 of the surface's own O has changed site. That state's energy includes this, on which the methods can differ much. Any moves count from a rebuilt surface, 0.21 eV below the prepared one in r²SCAN+rVV10, in which the Al atom has 4 F and 2 O as neighbours. An O and an F have also traded sites about 5 Å from that atom, which gives 0.05 eV of that gain. Its own record lists a doubt.", "r²SCAN+rVV10": 0.36, "rev-vdW-DF2": 0.44, "RPBE": 0.49, "HSE06-D3(BJ)": 0.35, "ωB97M-V": 0.37}, {"member": "HCl", "note": "F* + HCl → Cl* + HF. The surfaces before and after are each in the lowest form that was found with the ligand on that atom, and not the path's own. In that form, 1 of the surface's own O has changed site. That state's energy includes this, on which the methods can differ much. Any moves count from a rebuilt surface, 0.21 eV below the prepared one in r²SCAN+rVV10, in which the Al atom has 4 F and 2 O as neighbours. An O and an F have also traded sites about 5 Å from that atom, which gives 0.05 eV of that gain. Its own record lists a doubt.", "r²SCAN+rVV10": 0.29, "rev-vdW-DF2": 0.33, "RPBE": 0.4, "HSE06-D3(BJ)": 0.18, "ωB97M-V": 0.28}, {"member": "NbCl₅", "note": "F* + NbCl₅ → Cl* + NbFCl₄. The surfaces before and after are each in the lowest form that was found with the ligand on that atom, and not the path's own. In that form, 1 of the surface's own O has changed site. That state's energy includes this, on which the methods can differ much. Any moves count from a rebuilt surface, 0.21 eV below the prepared one in r²SCAN+rVV10, in which the Al atom has 4 F and 2 O as neighbours. An O and an F have also traded sites about 5 Å from that atom, which gives 0.05 eV of that gain. Its own record lists a doubt.", "r²SCAN+rVV10": 0.04, "rev-vdW-DF2": 0.11, "RPBE": 0.14, "HSE06-D3(BJ)": 0.04, "ωB97M-V": -0.01}, {"member": "SOCl₂", "note": "F* + SOCl₂ → Cl* + SOFCl. The surfaces before and after are each in the lowest form that was found with the ligand on that atom, and not the path's own. In that form, 1 of the surface's own O has changed site. That state's energy includes this, on which the methods can differ much. Any moves count from a rebuilt surface, 0.21 eV below the prepared one in r²SCAN+rVV10, in which the Al atom has 4 F and 2 O as neighbours. An O and an F have also traded sites about 5 Å from that atom, which gives 0.05 eV of that gain. Its own record lists a doubt.", "r²SCAN+rVV10": 0.23, "rev-vdW-DF2": 0.34, "RPBE": 0.41, "HSE06-D3(BJ)": 0.16, "ωB97M-V": 0.12}, {"member": "SiCl(CH₃)₃", "note": "F* + SiCl(CH₃)₃ → Cl* + SiF(CH₃)₃. The surfaces before and after are each in the lowest form that was found with the ligand on that atom, and not the path's own. In that form, 1 of the surface's own O has changed site. That state's energy includes this, on which the methods can differ much. Any moves count from a rebuilt surface, 0.21 eV below the prepared one in r²SCAN+rVV10, in which the Al atom has 4 F and 2 O as neighbours. An O and an F have also traded sites about 5 Å from that atom, which gives 0.05 eV of that gain. Its own record lists a doubt.", "r²SCAN+rVV10": -0.11, "rev-vdW-DF2": -0.03, "RPBE": 0.05, "HSE06-D3(BJ)": -0.12, "ωB97M-V": -0.11}, {"member": "SiCl₂(CH₃)₂", "note": "F* + SiCl₂(CH₃)₂ → Cl* + SiFCl(CH₃)₂. The surfaces before and after are each in the lowest form that was found with the ligand on that atom, and not the path's own. In that form, 1 of the surface's own O has changed site. That state's energy includes this, on which the methods can differ much. Any moves count from a rebuilt surface, 0.21 eV below the prepared one in r²SCAN+rVV10, in which the Al atom has 4 F and 2 O as neighbours. An O and an F have also traded sites about 5 Å from that atom, which gives 0.05 eV of that gain. Its own record lists a doubt.", "r²SCAN+rVV10": -0.19, "rev-vdW-DF2": -0.1, "RPBE": -0.01, "HSE06-D3(BJ)": -0.19, "ωB97M-V": -0.18}, {"member": "SiCl₃(CH₃)", "note": "F* + SiCl₃(CH₃) → Cl* + SiFCl₂(CH₃). The surfaces before and after are each in the lowest form that was found with the ligand on that atom, and not the path's own. In that form, 1 of the surface's own O has changed site. That state's energy includes this, on which the methods can differ much. Any moves count from a rebuilt surface, 0.21 eV below the prepared one in r²SCAN+rVV10, in which the Al atom has 4 F and 2 O as neighbours. An O and an F have also traded sites about 5 Å from that atom, which gives 0.05 eV of that gain. Its own record lists a doubt.", "r²SCAN+rVV10": -0.24, "rev-vdW-DF2": -0.14, "RPBE": -0.05, "HSE06-D3(BJ)": -0.24, "ωB97M-V": -0.23}, {"member": "SiCl₄", "note": "F* + SiCl₄ → Cl* + SiFCl₃. The surfaces before and after are each in the lowest form that was found with the ligand on that atom, and not the path's own. In that form, 1 of the surface's own O has changed site. That state's energy includes this, on which the methods can differ much. Any moves count from a rebuilt surface, 0.21 eV below the prepared one in r²SCAN+rVV10, in which the Al atom has 4 F and 2 O as neighbours. An O and an F have also traded sites about 5 Å from that atom, which gives 0.05 eV of that gain. Its own record lists a doubt.", "r²SCAN+rVV10": -0.26, "rev-vdW-DF2": -0.15, "RPBE": -0.06, "HSE06-D3(BJ)": -0.26, "ωB97M-V": -0.25}, {"member": "SiHCl(CH₃)₂", "note": "F* + SiHCl(CH₃)₂ → Cl* + SiHF(CH₃)₂. The surfaces before and after are each in the lowest form that was found with the ligand on that atom, and not the path's own. In that form, 1 of the surface's own O has changed site. That state's energy includes this, on which the methods can differ much. Any moves count from a rebuilt surface, 0.21 eV below the prepared one in r²SCAN+rVV10, in which the Al atom has 4 F and 2 O as neighbours. An O and an F have also traded sites about 5 Å from that atom, which gives 0.05 eV of that gain. Its own record lists a doubt.", "r²SCAN+rVV10": -0.11, "rev-vdW-DF2": -0.04, "RPBE": 0.07, "HSE06-D3(BJ)": -0.12, "ωB97M-V": -0.1}, {"member": "SnCl₄", "note": "F* + SnCl₄ → Cl* + SnFCl₃. The surfaces before and after are each in the lowest form that was found with the ligand on that atom, and not the path's own. In that form, 1 of the surface's own O has changed site. That state's energy includes this, on which the methods can differ much. Any moves count from a rebuilt surface, 0.21 eV below the prepared one in r²SCAN+rVV10, in which the Al atom has 4 F and 2 O as neighbours. An O and an F have also traded sites about 5 Å from that atom, which gives 0.05 eV of that gain. Its own record lists a doubt.", "r²SCAN+rVV10": 0.61, "rev-vdW-DF2": 0.66, "RPBE": 0.7, "HSE06-D3(BJ)": 0.61, "ωB97M-V": 0.63}, {"member": "TiCl₄", "note": "F* + TiCl₄ → Cl* + TiFCl₃. The surfaces before and after are each in the lowest form that was found with the ligand on that atom, and not the path's own. In that form, 1 of the surface's own O has changed site. That state's energy includes this, on which the methods can differ much. Any moves count from a rebuilt surface, 0.21 eV below the prepared one in r²SCAN+rVV10, in which the Al atom has 4 F and 2 O as neighbours. An O and an F have also traded sites about 5 Å from that atom, which gives 0.05 eV of that gain. Its own record lists a doubt.", "r²SCAN+rVV10": 0.07, "rev-vdW-DF2": 0.12, "RPBE": 0.15, "HSE06-D3(BJ)": 0.04, "ωB97M-V": 0.04}], "agreement": {"margin": 0.03, "all methods but RPBE": {"on_each_member's_sign": {"agree": 11, "disagree": 0, "too_close_to_tell": 6}, "on_each_pair's_order": {"agree": 117, "disagree": 4, "too_close_to_tell": 15}}, "all methods": {"on_each_member's_sign": {"agree": 9, "disagree": 2, "too_close_to_tell": 6}, "on_each_pair's_order": {"agree": 117, "disagree": 5, "too_close_to_tell": 14}}, "rev-vdW-DF2 against r²SCAN+rVV10": {"on_each_member's_sign": {"agree": 15, "disagree": 0, "too_close_to_tell": 2}, "on_each_pair's_order": {"agree": 117, "disagree": 2, "too_close_to_tell": 17}, "mean_difference": 0.07, "mean_absolute_difference_as_percent_of_the_mean_size": 32.7, "mean_absolute_difference_in_changes_between_members_as_percent_of_their_mean_size": 12.8}, "HSE06-D3(BJ) against r²SCAN+rVV10": {"on_each_member's_sign": {"agree": 13, "disagree": 0, "too_close_to_tell": 4}, "on_each_pair's_order": {"agree": 119, "disagree": 0, "too_close_to_tell": 17}, "mean_difference": -0.0253, "mean_absolute_difference_as_percent_of_the_mean_size": 11.8, "mean_absolute_difference_in_changes_between_members_as_percent_of_their_mean_size": 9.4}, "ωB97M-V against r²SCAN+rVV10": {"on_each_member's_sign": {"agree": 15, "disagree": 0, "too_close_to_tell": 2}, "on_each_pair's_order": {"agree": 118, "disagree": 0, "too_close_to_tell": 18}, "mean_difference": -0.00647, "mean_absolute_difference_as_percent_of_the_mean_size": 9.6, "mean_absolute_difference_in_changes_between_members_as_percent_of_their_mean_size": 10.4}, "RPBE against r²SCAN+rVV10": {"on_each_member's_sign": {"agree": 13, "disagree": 2, "too_close_to_tell": 2}, "on_each_pair's_order": {"agree": 117, "disagree": 0, "too_close_to_tell": 19}, "mean_difference": 0.142, "mean_absolute_difference_as_percent_of_the_mean_size": 66.5, "mean_absolute_difference_in_changes_between_members_as_percent_of_their_mean_size": 14.2}}}]}